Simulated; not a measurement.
{"series": "Defects on O's site in α-Ga2O3, at a charge of +5, as scatterers of heat", "what_changes": "the guest", "about": "These values are gathered from the members' own records, and the series may have further members that aren't given here. A pair of members is compared in the methods that have both. The methods disagree on it if two put it in opposite orders, each by more than any stated margin, and it's otherwise too close to tell if one is within that margin. Signs are counted likewise. A percentage is null where the mean size is within the margin. Agreement between methods doesn't show that they're right.", "quantities": [{"quantity": "the thermal resistivity that 1e20 defects per cm³ add at 300 K, in m K/kW", "methods_and_checks": ["Each value is from VASP's force constants in that method, our T-matrix for one defect, and phono3py's Boltzmann equation, with our own sum over the three lowest branches. HSE06 and PBEsol take part of their force constants from r²SCAN, so the three aren't independent. Scattering by free carriers is left out, and for dopants that give them the measured added resistivity is typically four times r²SCAN's. For other impurities r²SCAN's is typically off by a factor of 1.6, either way. Both missed our pass mark of 1.5. Defects nearly always lower the conductivity, so the tally of signs says little here."], "members": [{"member": "N", "note": "In r²SCAN the guest has moved 1.6 Å off the site of the O that it replaces, so it isn't a plain substitution, and is more like an interstitial beside a vacancy.", "r²SCAN": 42.0, "HSE06": 44.7, "PBEsol": 44.8}, {"member": "P", "note": "In r²SCAN the guest has moved 1.8 Å off the site of the O that it replaces, so it isn't a plain substitution, and is more like an interstitial beside a vacancy.", "r²SCAN": 47.1, "HSE06": 52.5, "PBEsol": 50.6}, {"member": "As", "note": "It's rough in every method, for a reason that its own record gives. In r²SCAN the guest has moved 1.1 Å off the site of the O that it replaces, so it isn't a plain substitution, and is more like an interstitial beside a vacancy.", "r²SCAN": 53.4, "HSE06": 57.7, "PBEsol": 56.9}], "agreement": {"all methods": {"on_each_member's_sign": {"agree": 3, "disagree": 0}, "on_each_pair's_order": {"agree": 3, "disagree": 0}}, "HSE06 against r²SCAN": {"on_each_member's_sign": {"agree": 3, "disagree": 0}, "on_each_pair's_order": {"agree": 3, "disagree": 0}, "mean_difference": 4.13, "mean_absolute_difference_as_percent_of_the_mean_size": 8.7, "mean_absolute_difference_in_changes_between_members_as_percent_of_their_mean_size": 23.7}, "PBEsol against r²SCAN": {"on_each_member's_sign": {"agree": 3, "disagree": 0}, "on_each_pair's_order": {"agree": 3, "disagree": 0}, "mean_difference": 3.27, "mean_absolute_difference_as_percent_of_the_mean_size": 6.9, "mean_absolute_difference_in_changes_between_members_as_percent_of_their_mean_size": 6.1}}}, {"quantity": "the fall in the conductivity, as a mean over directions, at 300 K with 1e20 defects per cm³, in per cent", "methods_and_checks": ["Each value is from VASP's force constants in that method, our T-matrix for one defect, and phono3py's Boltzmann equation, with our own sum over the three lowest branches. HSE06 and PBEsol take part of their force constants from r²SCAN, so the three aren't independent. Scattering by free carriers is left out, and for dopants that give them the measured added resistivity is typically four times r²SCAN's. For other impurities r²SCAN's is typically off by a factor of 1.6, either way. Both missed our pass mark of 1.5. Defects nearly always lower the conductivity, so the tally of signs says little here."], "members": [{"member": "N", "note": "In r²SCAN the guest has moved 1.6 Å off the site of the O that it replaces, so it isn't a plain substitution, and is more like an interstitial beside a vacancy.", "r²SCAN": 40.5, "HSE06": 39.4, "PBEsol": 40.3}, {"member": "P", "note": "In r²SCAN the guest has moved 1.8 Å off the site of the O that it replaces, so it isn't a plain substitution, and is more like an interstitial beside a vacancy.", "r²SCAN": 43.3, "HSE06": 43.3, "PBEsol": 43.3}, {"member": "As", "note": "It's rough in every method, for a reason that its own record gives. In r²SCAN the guest has moved 1.1 Å off the site of the O that it replaces, so it isn't a plain substitution, and is more like an interstitial beside a vacancy.", "r²SCAN": 46.4, "HSE06": 45.6, "PBEsol": 46.2}], "agreement": {"margin": 1.0, "all methods": {"on_each_member's_sign": {"agree": 3, "disagree": 0}, "on_each_pair's_order": {"agree": 3, "disagree": 0}}, "HSE06 against r²SCAN": {"on_each_member's_sign": {"agree": 3, "disagree": 0}, "on_each_pair's_order": {"agree": 3, "disagree": 0}, "mean_difference": -0.633, "mean_absolute_difference_as_percent_of_the_mean_size": 1.5, "mean_absolute_difference_in_changes_between_members_as_percent_of_their_mean_size": 18.6}, "PBEsol against r²SCAN": {"on_each_member's_sign": {"agree": 3, "disagree": 0}, "on_each_pair's_order": {"agree": 3, "disagree": 0}, "mean_difference": -0.133, "mean_absolute_difference_as_percent_of_the_mean_size": 0.3, "mean_absolute_difference_in_changes_between_members_as_percent_of_their_mean_size": 3.4}}}, {"quantity": "the guest's mean stiffness against being moved alone, as a change in per cent from that of the atom that it replaces", "methods_and_checks": ["Each value is from VASP's force constants in that method, our T-matrix for one defect, and phono3py's Boltzmann equation, with our own sum over the three lowest branches. HSE06 and PBEsol take part of their force constants from r²SCAN, so the three aren't independent. Scattering by free carriers is left out, and for dopants that give them the measured added resistivity is typically four times r²SCAN's. For other impurities r²SCAN's is typically off by a factor of 1.6, either way. Both missed our pass mark of 1.5."], "members": [{"member": "N", "note": "In r²SCAN the guest has moved 1.6 Å off the site of the O that it replaces, so it isn't a plain substitution, and is more like an interstitial beside a vacancy.", "r²SCAN": 131.0, "HSE06": 167.0, "PBEsol": 140.0}, {"member": "P", "note": "In r²SCAN the guest has moved 1.8 Å off the site of the O that it replaces, so it isn't a plain substitution, and is more like an interstitial beside a vacancy.", "r²SCAN": 117.0, "HSE06": 131.0, "PBEsol": 118.0}, {"member": "As", "note": "It's rough in every method, for a reason that its own record gives. In r²SCAN the guest has moved 1.1 Å off the site of the O that it replaces, so it isn't a plain substitution, and is more like an interstitial beside a vacancy.", "r²SCAN": 51.0, "HSE06": 61.0, "PBEsol": 48.0}], "agreement": {"margin": 2.0, "all methods": {"on_each_member's_sign": {"agree": 3, "disagree": 0}, "on_each_pair's_order": {"agree": 3, "disagree": 0}}, "HSE06 against r²SCAN": {"on_each_member's_sign": {"agree": 3, "disagree": 0}, "on_each_pair's_order": {"agree": 3, "disagree": 0}, "mean_difference": 20.0, "mean_absolute_difference_as_percent_of_the_mean_size": 20.1, "mean_absolute_difference_in_changes_between_members_as_percent_of_their_mean_size": 32.5}, "PBEsol against r²SCAN": {"on_each_member's_sign": {"agree": 3, "disagree": 0}, "on_each_pair's_order": {"agree": 3, "disagree": 0}, "mean_difference": 2.33, "mean_absolute_difference_as_percent_of_the_mean_size": 4.3, "mean_absolute_difference_in_changes_between_members_as_percent_of_their_mean_size": 15.0}}}]}